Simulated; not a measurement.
{"formula": "GaV4S8", "space_group": "F-43m", "property": "formation and cohesive energy", "units": {"formation energy": "eV per atom", "cohesive energy": "eV per atom"}, "notes": ["The measured volume is a single paper's, mostly at room temperature, and other papers' can differ from it by 1 or 2%.", "These energies are for 0 K, without zero-point motion, and without spin–orbit coupling unless their method names it.", "The starting structure is a measured one from the Crystallography Open Database, with 13 atoms in the primitive cell.", "Each ground state has the lowest of a few collinear magnetic orders, which needn't be the real crystal's.", "A method without structure_from relaxed the crystal itself. Its time sums all of its runs on this crystal, with any search of magnetic orders. A method with structure_from starts from that ground state, whose runs its time leaves out, and so does one with relaxed_again_from, which then relaxes the crystal by its own method. Runs on elements and free atoms, which many crystals share, are mostly left out too. Machines differ, so like runs' times can differ severalfold. K-points are counted before symmetry."], "notes_on_several_methods": [{"methods": ["BLYP", "PBE", "PBEsol in VASP 6.6.1", "revPBE", "RPBE", "BEEF-vdW", "optB86b-vdW", "optB88-vdW", "PBE+D3", "rev-vdW-DF2", "revPBE+D3", "rVV10", "vdW-DF-cx", "vdW-DF2", "vdW-DF3-opt2", "LAK", "MS2", "r²SCAN", "r²SCAN+D3", "r²SCAN+D4", "r²SCAN+rVV10", "SCAN"], "note": "The ground state's runs didn't search the filling of the open d or f shell, so a state of lower energy, perhaps with a gap, may have been missed."}], "calculated": {"the local density approximation": [{"method": "LDA", "program": "our DFT code", "notes": ["Its PAW files were made for PBE, and in tests two programs' LDA formation energies typically differed by 0.01 eV per atom, and by 0.02 in oxides."], "values": {"formation energy": -1.048}, "volume_above_measured_percent": -7.3, "magnetic_order": "none", "vCPU_hours": 0.22, "longest_run": "Our DFT code, LDA single point (26 atoms, 108 k-points, spin-polarised, light settings): 22 s on 4 vCPUs (AMD EPYC)"}], "GGAs": [{"method": "BLYP", "program": "our DFT code", "values": {"formation energy": -0.928}, "volume_above_measured_percent": 9.6, "magnetic_order": "ferromagnetic", "vCPU_hours": 1.1, "longest_run": "Our DFT code, BLYP single point (13 atoms, 8×8×8 k-mesh, spin-polarised): 35 s on 16 vCPUs (Intel Xeon)"}, {"method": "PBE", "program": "our DFT code", "values": {"formation energy": -0.934}, "volume_above_measured_percent": 2.1, "magnetic_order": "ferromagnetic", "vCPU_hours": 1.1, "longest_run": "Our DFT code, PBE relaxation (13 atoms, 6×6×6 k-mesh, spin-polarised, 6 steps): 97 s on 16 vCPUs (Intel Xeon)"}, {"method": "PBEsol", "program": "our DFT code", "values": {"formation energy": -1.004}, "volume_above_measured_percent": -4.7, "magnetic_order": "none", "vCPU_hours": 1.6, "longest_run": "Our DFT code, PBEsol relaxation (26 atoms, 96 k-points, spin-polarised, 6 steps): 63 s on 16 vCPUs (Intel Xeon)"}, {"method": "PBEsol", "program": "VASP 6.6.1", "values": {"formation energy": -0.998}, "volume_above_measured_percent": -4.6, "magnetic_order": "ferromagnetic, undecided"}, {"method": "revPBE", "program": "our DFT code", "values": {"formation energy": -0.862}, "volume_above_measured_percent": 4.9, "magnetic_order": "ferromagnetic", "vCPU_hours": 0.71, "longest_run": "Our DFT code, revPBE relaxation (26 atoms, 96 k-points, spin-polarised, 5 steps): 41 s on 16 vCPUs (Intel Xeon)"}, {"method": "RPBE", "program": "our DFT code", "values": {"formation energy": -0.852}, "volume_above_measured_percent": 6.0, "magnetic_order": "ferromagnetic", "vCPU_hours": 0.92, "longest_run": "Our DFT code, RPBE single point (13 atoms, 5×5×5 k-mesh, spin-polarised, light settings): 38 s on 4 vCPUs (AMD EPYC)"}], "GGAs with dispersion forces": [{"method": "BEEF-vdW", "program": "VASP 6.6.1", "values": {"formation energy": -0.93}, "volume_above_measured_percent": 3.5, "magnetic_order": "ferromagnetic"}, {"method": "optB86b-vdW", "program": "VASP 6.6.1", "values": {"formation energy": -1.016}, "volume_above_measured_percent": -1.7, "magnetic_order": "ferrimagnetic, undecided", "notes_on_the_results": {"notes": ["Its ground state is ferrimagnetic by opposed spins, unequal in size or number, on sites that are all alike in the starting structure."]}}, {"method": "optB88-vdW", "program": "VASP 6.6.1", "values": {"formation energy": -1.036}, "volume_above_measured_percent": 1.8, "magnetic_order": "ferromagnetic"}, {"method": "PBE+D3", "program": "our DFT code", "values": {"formation energy": -0.979}, "volume_above_measured_percent": -3.9, "magnetic_order": "ferromagnetic", "vCPU_hours": 2.8, "longest_run": "Our DFT code, PBE+D3 single point (13 atoms, 6×6×6 k-mesh, spin-polarised, light settings): 68 s on 16 vCPUs (Intel Xeon)"}, {"method": "rev-vdW-DF2", "program": "VASP 6.6.1", "values": {"formation energy": -1.014}, "volume_above_measured_percent": -1.9, "magnetic_order": "ferromagnetic, undecided"}, {"method": "revPBE+D3", "program": "our DFT code", "values": {"formation energy": -0.987}, "volume_above_measured_percent": -6.1, "magnetic_order": "ferromagnetic", "vCPU_hours": 5.9, "longest_run": "Our DFT code, revPBE+D3 single point (26 atoms, 216 k-points, spin-polarised): 8.6 min on 16 vCPUs (AMD EPYC)"}, {"method": "rVV10", "program": "VASP 6.6.1", "values": {"formation energy": -0.96}, "volume_above_measured_percent": 2.0, "magnetic_order": "ferromagnetic, undecided"}, {"method": "vdW-DF-cx", "program": "VASP 6.6.1", "values": {"formation energy": -1.02}, "volume_above_measured_percent": -3.6, "magnetic_order": "ferromagnetic, undecided"}, {"method": "vdW-DF2", "program": "VASP 6.6.1", "values": {"formation energy": -0.998}, "volume_above_measured_percent": 11.1, "magnetic_order": "ferromagnetic"}, {"method": "vdW-DF3-opt2", "program": "VASP 6.6.1", "values": {"formation energy": -1.023}, "volume_above_measured_percent": -2.5, "magnetic_order": "ferromagnetic, undecided"}], "meta-GGAs": [{"method": "LAK", "program": "VASP 6.6.1", "values": {"formation energy": -1.119}, "volume_above_measured_percent": 5.4, "magnetic_order": "ferromagnetic, undecided", "notes_on_the_results": {"notes": ["Its formation energy is from α-Ga (space group Cmce), bcc V (space group Im-3m, antiferromagnetic in LAK, unlike the real metal) and orthorhombic S₈ (space group Fddd)."]}}, {"method": "MS2", "program": "VASP 6.6.1", "notes": ["In our tests on magnetic metals, MS2's runs in VASP on one structure settled in states up to 0.17 eV per atom apart."], "values": {"formation energy": -1.064}, "volume_above_measured_percent": 5.4, "magnetic_order": "ferromagnetic"}, {"method": "r²SCAN", "program": "our DFT code", "values": {"formation energy": -1.136, "cohesive energy": 4.61}, "volume_above_measured_percent": 1.3, "magnetic_order": "ferromagnetic", "vCPU_hours": 0.99, "longest_run": "Our DFT code, r²SCAN relaxation (26 atoms, 96 k-points, spin-polarised, 11 steps): 70 s on 16 vCPUs (AMD EPYC)"}, {"method": "r²SCAN", "program": "VASP 6.6.1", "values": {"formation energy": -1.142, "cohesive energy": 4.59}, "volume_above_measured_percent": 1.4, "magnetic_order": "ferromagnetic"}, {"method": "r²SCAN", "program": "ABINIT 10.8.3", "values": {"formation energy": -1.137}, "volume_above_measured_percent": 1.7, "magnetic_order": "ferromagnetic"}, {"method": "r²SCAN+D3", "program": "our DFT code", "values": {"formation energy": -1.145}, "volume_above_measured_percent": -0.8, "magnetic_order": "ferromagnetic", "vCPU_hours": 1.2, "longest_run": "Our DFT code, r²SCAN+D3 single point (26 atoms, 216 k-points, spin-polarised): 84 s on 16 vCPUs (Intel Xeon)"}, {"method": "r²SCAN+D4", "program": "our DFT code", "values": {"formation energy": -1.163}, "volume_above_measured_percent": 0.0, "magnetic_order": "ferromagnetic", "vCPU_hours": 0.95, "longest_run": "Our DFT code, r²SCAN+D4 single point (26 atoms, 216 k-points, spin-polarised): 54 s on 16 vCPUs (Intel Xeon)"}, {"method": "r²SCAN+rVV10", "program": "our DFT code", "values": {"formation energy": -1.156, "cohesive energy": 4.8}, "volume_above_measured_percent": -0.1, "magnetic_order": "ferromagnetic", "vCPU_hours": 0.88, "longest_run": "Our DFT code, r²SCAN+rVV10 relaxation (26 atoms, 36 k-points, spin-polarised, 5 steps): 31 s on 16 vCPUs (Intel Xeon)"}, {"method": "SCAN", "program": "VASP 6.6.1", "values": {"formation energy": -1.125}, "volume_above_measured_percent": 0.7, "magnetic_order": "ferromagnetic", "notes_on_the_results": {"notes": ["Its formation energy is from α-Ga (space group Cmce), bcc V (space group Im-3m, ferromagnetic in SCAN, unlike the real metal) and orthorhombic S₈ (space group Fddd)."]}}], "hybrid functionals": [{"method": "HSE06", "program": "our DFT code", "values": {"formation energy": -1.208}, "volume_above_measured_percent": 5.9, "magnetic_order": "ferromagnetic", "vCPU_hours": 112, "longest_run": "Our DFT code, HSE06 relaxation (26 atoms, 32 k-points, spin-polarised, 14 steps): 2.6 h on 32 vCPUs (Intel Xeon)", "notes_on_the_results": {"notes": ["Its formation energy is from α-Ga (space group Cmce), bcc V (space group Im-3m, ferromagnetic in the lowest state that our search found in HSE06, unlike the real metal; the moments lower it by about 35 meV per atom) and orthorhombic S₈ (space group Fddd)."]}}, {"method": "HSE06+D3", "program": "our DFT code", "values": {"formation energy": -1.197}, "volume_above_measured_percent": -0.3, "magnetic_order": "ferromagnetic", "vCPU_hours": 84, "longest_run": "Our DFT code, HSE06+D3 relaxation (26 atoms, 32 k-points, spin-polarised, 10 steps): 76 min on 32 vCPUs (AMD EPYC)", "notes_on_the_results": {"notes": ["Its formation energy is from α-Ga (space group Cmce), bcc V (space group Im-3m, ferromagnetic in the lowest state that our search found in HSE06+D3, unlike the real metal; the moments lower it by about 35 meV per atom) and orthorhombic S₈ (space group Fddd)."]}}, {"method": "HSEsol", "program": "our DFT code", "values": {"formation energy": -1.221}, "volume_above_measured_percent": 1.4, "magnetic_order": "ferromagnetic", "vCPU_hours": 110, "longest_run": "Our DFT code, HSEsol relaxation (26 atoms, 32 k-points, spin-polarised, 9 steps): 70 min on 32 vCPUs (AMD EPYC)", "notes_on_the_results": {"notes": ["Its formation energy is from α-Ga (space group Cmce), bcc V (space group Im-3m, ferromagnetic in the lowest state that our search found in HSEsol, unlike the real metal) and orthorhombic S₈ (space group Fddd)."]}}, {"method": "r²SCAN0", "program": "our DFT code", "values": {"formation energy": -1.402}, "volume_above_measured_percent": 8.0, "magnetic_order": "ferromagnetic, undecided", "vCPU_hours": 144, "longest_run": "Our DFT code, r²SCAN0 relaxation (26 atoms, 32 k-points, spin-polarised, 17 steps): 3.1 h on 32 vCPUs (AMD EPYC)", "notes_on_the_results": {"notes": ["Its relaxed structure has space group Pmn2_1.", "Its formation energy is from α-Ga (space group Cmce), bcc V (space group Im-3m, ferromagnetic in the lowest state that our search found in r²SCAN0, unlike the real metal) and orthorhombic S₈ (space group Fddd)."]}}]}, "without_a_value": [{"methods": ["PBE+U in our DFT code"], "why": "It ran, and gave no value of this that we count."}, {"methods": ["AM05 in VASP"], "why": "It ran, and gave no value of this that we count. Its report says: Elemental S couldn't be calculated in AM05, so there is no formation energy."}, {"methods": ["revTPSS in VASP", "r²SCAN-L in VASP"], "why": "It gave no result. The electrons settled in another state when the bands were calculated."}]}